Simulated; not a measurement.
{"title": "A matched pair for the selective deposition of TaN: TaCl₅, with no inhibitor, on W(110) and on SiO₂", "precursor": "TaCl₅ [tantalum pentachloride]", "series": ["Selective deposition: TaCl₅ [tantalum pentachloride], with no inhibitor, on two surfaces. The first is each member in turn, and the second is amorphous SiO₂ with 4.1 OH per nm²", "Selective deposition: each precursor, with no inhibitor, on two surfaces. The first is bare W(110), and the second is amorphous SiO₂ with 4.1 OH per nm²"], "method": "Plane-wave PAW DFT, on periodic slabs. Learned potentials quenched any glass and proposed the poses and paths, and r²SCAN+rVV10 refined the lowest, so it gives the structures, bond lengths and charges. The other functionals' energies are single points on those structures, with hybrids only where the slab has a gap. A lower pose or path may exist, and only a few sorts of first reaction were searched.", "known_errors": "Such calculations failed our test of whether they predict a measured selectivity. A kinetic rule, which we fixed beforehand, turned their energies into a call of growth on one surface, on the other, or with no selectivity. It was right for 22 of 50 published cases (44%), where always saying “no selectivity” is right for 25. Of the 25 selective cases it got 6 and had 3 backwards, and it called 9 of the other 25 selective. Where all the functionals agreed it was right for 19 of 38. On 24 further cases it got 11, as does that same guess. This tests the slabs, the energies and that rule together, and says nothing of any one energy's accuracy. The simpler comparisons of rates that are given here weren't tested themselves, and neither they nor the methods' agreement should be read as a forecast of whether or where a film grows. Each surface is one small, ideal patch, which is taken to stay as it is. A rate is that of the most reactive site that was found, however scarce, so a face with few such sites can seem as reactive as one with many. Steps, grain boundaries, dirt, later reactions, the precursor's decomposition in the gas and the growth of nuclei are left out, so a ratio of first steps' rates isn't a film's selectivity. This method's transition states missed our check against measurements: r²SCAN+rVV10 put 18 of 19, mostly of small molecules on silicon and metals, lower against the gas than experiments do, and was off by 0.38 eV on average (76% of their mean size, or 3.7 decades in a rate at 250 °C), and rev-vdW-DF2 by 0.30 eV (59%). A second check judged r²SCAN+rVV10's mean errors by pass marks that we fixed beforehand. Its measurements are mostly of small molecules, and its desorptions mostly of weakly bound ones, near 200 K. The 55 free-energy barriers to desorption from metals were 22% off, mostly too high, which passes, but is no better than guessing one value for all (rev-vdW-DF2 was 30% off, mostly too low, and misses). Without Au and Ag r²SCAN+rVV10's error is 32%, which would miss. The 31 on bare oxides and graphite were 18% off, which passes (rev-vdW-DF2 was 29% off, and misses). The 20 prefactors of desorption were 1.5 decades off, mostly too high, which only just passes, but is no better than guessing one value for all. The 16 free-energy barriers to a first reaction on metals were 26% off, mostly too low, which misses (rev-vdW-DF2 was 26% off, mostly too low, and misses). The 14 free-energy barriers to a layer's decomposition on metals were 51% off, mostly too high, which misses, and is no better than guessing one value for all (rev-vdW-DF2 was 50% off, and misses). The worst was four times too high, in a perfect layer that left its fragments no free site, and 3 more layers gave no value. The 10 chances that a precursor reacts at a collision were 4.2 decades off, too high in 8, which misses, and is no better than guessing one value for all (rev-vdW-DF2 was 4.0 decades off, too high in 8, and misses). About half of those references are our estimates from the dose that saturates a face, whereas the calculation is for its best site. The 12 chances that H₂ or CH₄ reacts at a collision with a metal were 1.6 decades off, too high in 12, which passes (rev-vdW-DF2 was 1.0 decades off, too high in 10, and passes). The 43 full layers' densities were 27% off, which misses. On metals the outcome was right for 42 of 43 molecules that react on heating, and 18 of 27 that leave whole, which misses. Another 5 of its slowest cases hadn't ended. No rate was checked for a precursor of Mo, Ru or Hf, on a native oxide, or for any precursor on a layer. The SiO₂ slab isn't in its lowest form. The values here count from the slab as it was prepared, unless they say otherwise.", "definitions": "Energies are electronic ones, in eV, with no zero-point term. A binding energy, a top and a reaction energy count from the surface and the molecule apart, and are negative where they lie lower. A reaction's top is its highest saddle, or what stands in for one, and its products may lie higher still. Its barrier is that top above the whole molecule's bound state, as it's given. No barrier was searched between that state and the gas or a path's start, so the desorption barrier is taken as the binding's size. A reaction's values are those of the site where its path was followed, and its product may lie lower at another. A table of the fastest reaction's rates takes each method's own fastest at each temperature. A star marks what is bound to the surface, and ·H a molecule or ligand that has taken up a hydrogen.", "rates": {"about": "Rates are by transition-state theory, from each named method's energies on r²SCAN+rVV10's structures, with a value for each temperature. The spread is the range of the methods' logarithms. rev-vdW-DF2 and optB88-vdW are close kin, so their agreement shows little. Gases are ideal, with their translation, rigid rotation, symmetry number and spin. Calculated vibrations are r²SCAN+rVV10's harmonic ones, of the whole molecule and of the surface's light atoms that it engages. A small imaginary one counts as real, and any under 50 cm⁻¹ is raised to that. Estimated vibrations come from a rule of ours, which turns a gas's rigid motions into soft vibrations and is fitted to calculated ones, so their prefactors are only typical ones. On 919 calculated states, most of them outside that fit, it misses the free energy's thermal part by 12% on average (about 13-fold in a rate at 280 °C), and by far more with bulky ligands, so it's shifted to match a like calculated state where there is one. Every site is taken to cover 0.2 nm², to match the calculated one, to ignore its neighbours and to trap each molecule that strikes it while it's empty. Desorption follows from that by detailed balance. “At once” marks a constant over kT/h, about 10¹³ s⁻¹, where this theory fails and no spread is given. A reaction's rate is how fast an unreacted site is converted for good, if that were its only reaction. A product can fall back until its by-product leaves, or until a further step uses it up, which is assumed to take a second. Only the time that a site spends unreacted is counted, so a rate can exceed that step's. A reaction with no barrier, whose product lies below the bound molecule, is taken straight from the gas, with no wait as that molecule, so its rate is an upper limit. The rate includes the wait for a molecule, so it can't exceed the collisions, and methods that all reach that limit may still differ on the barrier. Tunnelling, other conformers and a weakly bound molecule's free gliding are left out, so the spread isn't the whole error. These are single steps on an ideal face, and not rates of growth.", "celsius": [250, 400, 550], "pressures_Pa": {"precursor": 10}}, "surfaces": {"W(110)": {"is": "bare W(110)", "work_function_eV": {"r²SCAN+rVV10": 4.99}}, "SiO₂": {"is": "amorphous SiO₂ with 4.1 OH per nm²", "note": "This is one patch of 1.5 nm² of one glass, whose sites differ from each other and from other patches'. It has strained small rings, and hollows about 5 Å deep.", "slab's_band_edges_from_the_vacuum_eV": {"r²SCAN+rVV10": {"highest_filled": -8.15, "lowest_empty": -1.93}, "HSE06-D3(BJ)": {"highest_filled": -9.09, "lowest_empty": -1.75}}}}, "precursor_on_the_clean_surfaces": {"W(110)": {"cell": "1.13 nm², 64 atoms before the gas, 3×3 k-points and 510 eV", "whole_molecule": {"held_by": "4 bonds between its Ta and the face's W and 6 bonds between its Cl and the face's W", "shortest_distances_Å": {"its Ta to the face's W": 2.77, "its Cl to the face's W": 2.46}, "its_most_stretched_bond": "Ta–Cl, by 11%", "bader_charge_of_the_bound_molecule_e": -1.32, "binding_energy_eV": {"r²SCAN+rVV10": -4.57, "rev-vdW-DF2": -4.07, "optB88-vdW": -3.92, "spread": "0.65 eV (14%)"}, "vibrations": "calculated", "desorption": {"log10_prefactor_per_second_at_400_C": 17.3, "log10_rate_constant_per_second": {"r²SCAN+rVV10": [-25.4, -15.8, -9.8], "rev-vdW-DF2": [-20.6, -12.1, -6.8], "optB88-vdW": [-19.2, -11.0, -5.9], "spread": [6.2, 4.8, 3.9]}}}, "fastest_reaction_by_r²SCAN+rVV10_at_400_C": {"equation": "TaCl₅ → TaCl₄* + Cl* (one of its paths)", "doubts": ["Some of these results are doubtful; see the notes after them."], "sort": "a reaction in which its Ta–Cl bond parts", "bader_charge_of_the_gas's_atoms_at_its_end_e": -1.48, "vibrations": "calculated", "notes_on_the_results": {"doubts": ["No barrier was found on the path to its product, so its rate is an upper limit.", "Its reaction energy is that of a lower form of the product, to which no way was calculated."]}}, "other_reactions": [{"equation": "TaCl₅ → TaCl₄* + Cl* (one of its paths)", "doubts": ["Some of these results are doubtful; see the notes after them."], "notes_on_the_results": {"doubts": ["At 400 °C its product mostly falls back.", "Another proposed path, which might be lower, came to nothing in DFT."]}}]}, "SiO₂": {"cell": "1.45 nm², 101 atoms before the gas, 1×1 k-points and 540 eV", "whole_molecule": {"held_by": "1 bond between its Ta and the face's O and 1 hydrogen bond between its Cl and the face's H", "shortest_distances_Å": {"its Ta to the face's O": 2.24, "its Cl to the face's H": 2.37}, "its_most_stretched_bond": "Ta–Cl, by 4%", "bader_charge_of_the_bound_molecule_e": -0.05, "binding_energy_eV": {"r²SCAN+rVV10": -1.22, "rev-vdW-DF2": -1.0, "optB88-vdW": -1.18, "HSE06-D3(BJ)": -1.23, "ωB97M-V": -1.25, "spread": "0.25 eV (20%)"}, "vibrations": "calculated", "desorption": {"log10_prefactor_per_second_at_400_C": 17.4, "log10_rate_constant_per_second": {"r²SCAN+rVV10": [6.8, 9.2, 10.6], "rev-vdW-DF2": [8.9, 10.8, 12.0], "optB88-vdW": [7.2, 9.5, 10.9], "HSE06-D3(BJ)": [6.7, 9.1, 10.6], "ωB97M-V": [6.5, 9.0, 10.5], "spread": [2.4, 1.8, 1.5]}}}, "fastest_reaction_by_r²SCAN+rVV10_at_400_C": {"equation": "O–H* + TaCl₅ → O–TaCl₄* + HCl", "doubts": ["Some of these results are doubtful; see the notes after them."], "sort": "exchange of its Cl with the face's O–H", "lengths_at_its_top_Å": {"O–H, parting": 2.29, "H–Cl, forming": 1.29, "Ta–O, forming": 1.92}, "reaction_energy_with_the_by_product_in_the_gas_eV": {"r²SCAN+rVV10": -0.92, "rev-vdW-DF2": -0.73, "optB88-vdW": -0.89, "HSE06-D3(BJ)": -0.94, "ωB97M-V": -1.03, "spread": "0.30 eV (33%)"}, "desorption_barrier_of_the_by_product_eV": {"r²SCAN+rVV10": 0.22, "rev-vdW-DF2": 0.19, "optB88-vdW": 0.23, "HSE06-D3(BJ)": 0.23, "ωB97M-V": 0.19, "spread": "0.04 eV (18%)"}, "vibrations": "calculated", "log10_prefactor_per_second_at_400_C": 15.1, "notes_on_the_results": {"doubts": ["Another proposed path, which might be lower, came to nothing in DFT.", "Its saddle is very loose, or another motion's."]}}}}, "comparison": {"about": "These are calculated steps on ideal slabs, and no forecast of whether or where a film grows, even where the methods agree. A rule that we built on such steps called 22 of 50 published cases of selective deposition rightly (44%), where always saying “no selectivity” gets 25. What follows comes from the same states as the rates above. The precursor's uptake is how often an empty site gains it for at least a second. Where the bound molecule stays that long, every collision is assumed to count, less any that a calculated saddle before that state turns back. Otherwise it's the collisions times the chance of its likeliest reaction that leaves its central atom there. It has a range where a product can fall back or carry that atom off, or where the whole molecule, if it ignored its neighbours, would fill most sites but leaves within a second, as the further step that uses that state up takes a second or no time. Where r²SCAN+rVV10 has a by-product leave within that second, its calculated exit is the further step, and gives no range.", "log10_of_the_precursor's_uptake_on_W(110)_over_that_on_SiO₂": {"r²SCAN+rVV10": [0.0, 0.2, 0.4], "rev-vdW-DF2": [0.4, 0.8, 1.0], "optB88-vdW": [0.0, 0.1, 0.2], "spread": [0.4, 0.7, 0.8]}, "at_400_C": "By r²SCAN+rVV10, on W(110) the precursor binds by 4.6 eV and stays, and is assumed to be taken up at every collision, which is an upper limit, as any barrier on its way in is left out. On SiO₂ the precursor is taken up by reacting (O–H* + TaCl₅ → O–TaCl₄* + HCl), at about 10^4 s⁻¹. Its calculated uptake is within tenfold on the two by all 3 methods. It's over 1 s⁻¹ on both by all 3 methods."}, "run_times": {"about": "Measured hours of all the calculations that this pair draws on, most of which other records share. A card is a GPU.", "programs": ["dft", "dft", "PET-MAD-S 1.6.0", "simple-dftd3 1.7"], "r²SCAN+rVV10": {"core_hours": 197.79}, "rev-vdW-DF2": {"core_hours": 12.76}, "optB88-vdW": {"core_hours": 25.07}, "HSE06-D3(BJ)": {"core_hours": 5.23}, "ωB97M-V": {"core_hours": 12.86, "card_hours": 0.01}, "searches, and other runs": {"core_hours": 51.48, "card_hours": 0.04}}}